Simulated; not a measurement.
{"formula": "Cs5GeP3", "space_group": "Pnma", "property": "relaxed structure and formation energy", "method": {"name": "r²SCAN+rVV10", "program": "dft"}, "notes": ["A learned potential took the relaxation's first steps, and DFT finished it. No distortion of lower symmetry was looked for, except any that an order of spins or orbitals brings, so the crystal may be unstable against one.", "The hull is built from a list of measured and predicted phases of these elements, in the same method. Most of those were relaxed by a learned potential and then loosely by DFT, which in a few left the potential's cell as it was.", "A label such as Cs1 counts that element's sites, in the structure's order.", "The formation energy is relative to bcc Cs, diamond Ge and black P (measured enthalpies usually start from red P or else from white P, which lies higher)."], "caution": "Some of these results are doubtful; see the notes after them.", "values": {"formation_energy_eV_per_atom": -0.534, "energy_above_hull_meV_per_atom": 0, "cohesive_energy_eV_per_atom": 2.6, "band_gap_eV": 1.07, "gap_is_direct": false, "least_direct_gap_eV": 1.28, "density_g_per_cm3": 4.22, "volume_Å3_per_atom": 36.33, "magnetic_order": "none", "dimensions_of_bonding": 3, "is_polar": false, "nearest_neighbours_Å": {"Ge–P": 2.26, "Cs–P": 3.47, "Cs–Cs": 3.67}, "neighbours": {"Cs1": "8 Cs at 3.67 to 4.60 Å, 6 P at 3.81 to 4.15 Å and 1 Ge at 4.57 Å [distorted CsP₆ trigonal prism]", "Cs2": "5 P (1 at 3.63, 2 at 3.71 and 2 at 3.97 Å), 8 Cs (4 at 3.75 to 3.88 and 4 at 4.41 to 4.60 Å) and 3 Ge (2 at 3.89 and 1 at 4.62 Å) [1 more P at 4.45 Å]", "Cs3": "5 P (1 at 3.52, 3 at 3.60 and 1 at 4.08 Å), 8 Cs (4 at 3.72 to 3.94 and 4 at 4.50 to 4.51 Å) and 1 Ge at 4.32 Å", "Cs4": "5 P (1 at 3.47, 2 at 3.62 and 2 at 3.89 Å), 5 Cs (2 at 3.72, 1 at 3.88 and 2 at 3.91 Å) and 2 Ge at 3.72 Å", "Cs5": "6 P (5 at 3.56 to 3.78 and 1 at 4.24 Å), 5 Cs at 3.67 to 4.20 Å and 2 Ge at 3.84 Å [distorted CsP₆ trigonal prism]", "Ge": "3 P (2 at 2.26 and 1 at 2.27 Å) [GeP₃ trigonal plane]", "P1, P2 and P3": "1 Ge at 2.26 to 2.27 Å and 9 Cs at 3.47 to 4.24 Å"}, "lowest_mixture_of_other_formulas": [{"formula": "Cs5P4", "space_group": "C2/m", "share_of_atoms": 0.5, "formation_energy_eV_per_atom": -0.573, "structure_is_from": "Alexandria"}, {"formula": "Cs3P2", "space_group": "C2/c", "share_of_atoms": 0.278, "formation_energy_eV_per_atom": -0.523, "structure_is_by_analogy": true}, {"formula": "CsGe", "space_group": "P-43n", "share_of_atoms": 0.222, "formation_energy_eV_per_atom": -0.342, "structure_is_from": "the Materials Project"}], "energy_above_that_mixture_meV_per_atom": -27}, "measured": ["Measured at an unlisted temperature: a = 14.311 Å, b = 5.994 Å and c = 15.618 Å (Eisenmann et al., Angewandte Chemie, 1990; COD 1008431). The relaxed volume is 2.4% smaller. In the measured cell, the relaxed fractional coordinates put every atom within 0.05 Å of its measured place.", "Measured: volume 37.21 Å³/atom (diffraction)."], "structure": {"cell": {"a": 14.172, "b": 5.95, "c": 15.508}, "sites": [["Cs", "4c", 0.0468, 0.25, 0.1554], ["Cs", "4c", 0.0627, 0.25, 0.4517], ["Cs", "4c", 0.1202, 0.25, 0.6876], ["Cs", "4c", 0.2762, 0.25, 0.2954], ["Cs", "4c", 0.3546, 0.25, 0.5508], ["Ge", "4c", 0.261, 0.25, 0.9348], ["P", "4c", 0.103, 0.25, 0.9139], ["P", "4c", 0.3084, 0.25, 0.0739], ["P", "4c", 0.3663, 0.25, 0.8241]], "relaxed_in": "r²SCAN+rVV10", "before_relaxation": {"source": "a measured one from the Crystallography Open Database", "space_group": "Pnma", "cell": {"a": 14.311, "b": 5.994, "c": 15.618}, "sites": [["Cs", "4c", 0.0472, 0.25, 0.1524], ["Cs", "4c", 0.0619, 0.25, 0.4506], ["Cs", "4c", 0.1173, 0.25, 0.6878], ["Cs", "4c", 0.2755, 0.25, 0.2945], ["Cs", "4c", 0.3543, 0.25, 0.5513], ["Ge", "4c", 0.2613, 0.25, 0.9349], ["P", "4c", 0.1044, 0.25, 0.9132], ["P", "4c", 0.308, 0.25, 0.0736], ["P", "4c", 0.366, 0.25, 0.8247]]}}, "notes_on_the_results": {"notes": ["Learned potentials relaxed some other structures of this formula and put them higher, and DFT didn't calculate them. The nearest is in space group Cc, and is estimated to lie about 80 meV per atom higher.", "The relaxed crystal is itself among the listed phases, one from the Materials Project, and the Materials Project or the COD lists a sample in its space group.", "No moments survive from a start with parallel spins.", "The band gap is indirect, from a point near k = (0, 0, 0.32) to a point near k = (0, 0.47, 0). The least direct gap lies at a point near k = (0, 0.43, 0). Here k is in the reciprocal axes of the conventional cell.", "At its size, the gap in r²SCAN+rVV10 is typically 20 to 40% too narrow, by our tests, and can be under half the real one."], "on_the_method": {"known_error": "On compounds with a large volume per atom in our tests, it missed measured formation enthalpies by 0.06 eV per atom and volumes by 1.7% on average. Its competing phases and elements may have used any of our builds. Put on one zero, their energies agreed within 0.13 meV per atom in nine of ten, but about one magnetic run in fifty ended in another state."}}, "run_times": {"relaxation_and_ground_state": ["The learned potential PET-MAD, first guess at the structure, which DFT may not use (36 atoms): 14 s on 4 vCPUs (AMD EPYC).", "r²SCAN+rVV10 single point (36 atoms, 8 k-points, spin-polarised): 16 s on 16 vCPUs (AMD EPYC).", "r²SCAN+rVV10 relaxation, 2 runs (36 atoms): 27 s (8 k-points, 7 steps) and 27 s (32 k-points, 2 steps) on 16 vCPUs (AMD EPYC).", "r²SCAN+rVV10 single point with band energies, 3 runs (36 atoms, 8 k-points): from 20 s (bands at 24 k-points) to 23 s (bands at 14 k-points) on 16 vCPUs (AMD EPYC), summing to 65 s.", "Together these used 37 vCPU-minutes."]}}